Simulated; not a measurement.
{"formula": "CuInAl4S8", "space_group": "R3m", "property": "Raman spectrum", "method": {"name": "harmonic modes at Γ, from force constants, Born charges and Raman tensors by perturbation theory in r²SCAN, with Placzek's formula for a powder's areas at 532 nm and 300 K, off resonance", "program": "The DFT code, with our own scripts for the modes, their symmetries and their areas", "known_error": "In our tests on 40 insulators, half of 110 measured Raman lines were met within 1.4%, and nine in ten within 7%; the line of largest area was the one that is measured strongest in 8 of 10 crystals (whose spectra we took from memory), and no efficiency was set against a measured one."}, "notes": ["Strongest means of largest area. Widths aren't calculated, and a narrow line may stand taller.", "Only a few kinds of bond are examined in naming a mode's motion, so it may also stretch others.", "Copper's filled 3d levels lie too high in r²SCAN, which often makes the gap far too narrow, so the electrons' response may be several times too large.", "Stability away from Γ wasn't calculated.", "The remaining notes are on the crystal's structure and ground state.", "r²SCAN puts Cu's and Ag's filled d levels too high, so such a compound's gap is typically 0.6 to 1.1 eV too narrow, and can close."], "caution": "Some of these results are doubtful; see the notes after them.", "values": {"lines_allowed_by_symmetry": 23, "strongest_line_cm-1": 424, "strongest_line_percent_of_area": 23, "strongest_line_efficiency_1e-9_per_cm_per_sr": 360, "total_efficiency_1e-9_per_cm_per_sr": 1500, "lines": [{"frequency_cm-1": 84, "symmetry": "E", "area_percent_of_strongest": 2, "kinetic_energy_and_motion": "In 55%, S 23%, Al 18%"}, {"frequency_cm-1": 97, "symmetry": "A1", "area_percent_of_strongest": 10, "kinetic_energy_and_motion": "Cu 63%, In 24%"}, {"frequency_cm-1": 119, "symmetry": "E", "area_percent_of_strongest": 30, "kinetic_energy_and_motion": "Cu 71%, S 20%"}, {"frequency_cm-1": 143, "symmetry": "A1", "area_percent_of_strongest": 7, "kinetic_energy_and_motion": "S 41%, Al 24%, In 22%"}, {"frequency_cm-1": 159, "symmetry": "E", "area_percent_of_strongest": 10, "kinetic_energy_and_motion": "Al 51%, S 43%"}, {"frequency_cm-1": 170, "symmetry": "E", "area_percent_of_strongest": 7, "kinetic_energy_and_motion": "S 57%, Al 43%"}, {"frequency_cm-1": 210, "symmetry": "E", "area_percent_of_strongest": 16, "kinetic_energy_and_motion": "S 84%, Al 15%"}, {"frequency_cm-1": 214, "symmetry": "E", "area_percent_of_strongest": 14, "kinetic_energy_and_motion": "S 89%"}, {"frequency_cm-1": 228, "symmetry": "A1", "area_percent_of_strongest": 37, "kinetic_energy_and_motion": "S 63%; stretches Cu–S"}, {"frequency_cm-1": 251, "symmetry": "E", "area_percent_of_strongest": 14, "kinetic_energy_and_motion": "S 72%, Al 18%"}, {"frequency_cm-1": 270, "symmetry": "A1", "area_percent_of_strongest": 13, "kinetic_energy_and_motion": "S 69%, In 17%"}, {"frequency_cm-1": 286, "symmetry": "E", "area_percent_of_strongest": "<1", "kinetic_energy_and_motion": "S 71%, Al 25%; stretches Al–S"}, {"frequency_cm-1": 304, "symmetry": "E", "area_percent_of_strongest": 6, "kinetic_energy_and_motion": "S 56%, Al 41%; stretches Al–S"}, {"frequency_cm-1": 324, "symmetry": "E", "area_percent_of_strongest": 14, "kinetic_energy_and_motion": "S 88%"}, {"frequency_cm-1": 333, "symmetry": "A1", "area_percent_of_strongest": 50, "kinetic_energy_and_motion": "S 92%"}, {"frequency_cm-1": 341, "symmetry": "E", "area_percent_of_strongest": 11, "kinetic_energy_and_motion": "S 71%, Al 28%; stretches Al–S"}, {"frequency_cm-1": 344, "symmetry": "A1", "area_percent_of_strongest": 11, "kinetic_energy_and_motion": "S 53%, Al 46%; stretches Al–S"}, {"frequency_cm-1": 362, "symmetry": "A1", "area_percent_of_strongest": 2, "kinetic_energy_and_motion": "Al 60%, S 39%"}, {"frequency_cm-1": 375, "symmetry": "E", "area_percent_of_strongest": 10, "kinetic_energy_and_motion": "Al 51%, S 49%; stretches Al–S"}, {"frequency_cm-1": 388, "symmetry": "A1", "area_percent_of_strongest": 6, "kinetic_energy_and_motion": "S 86%; stretches Al–S"}, {"frequency_cm-1": 422, "symmetry": "E", "area_percent_of_strongest": 6, "kinetic_energy_and_motion": "Al 66%, S 31%; stretches Al–S"}, {"frequency_cm-1": 424, "symmetry": "A1", "area_percent_of_strongest": 100, "kinetic_energy_and_motion": "S 71%, Al 27%; stretches Al–S"}, {"frequency_cm-1": 427, "symmetry": "A1", "area_percent_of_strongest": 52, "kinetic_energy_and_motion": "Al 74%, S 26%; stretches Al–S"}], "optical_modes_by_where_symmetry_allows_them": {"Raman and infrared": "10A1 + 13E", "neither Raman nor infrared": "3A2"}, "mean_electronic_permittivity": 6.36}, "structure": {"cell": {"a": 7.128, "c": 17.661}, "sites": [["Cu", "3a", 0, 0, 0], ["In", "3a", 0, 0, 0.3699], ["Al", "3a", 0, 0, 0.7504], ["Al", "9b", 0.1571, 0.8429, 0.21], ["S", "3a", 0, 0, 0.1311], ["S", "3a", 0, 0, 0.6179], ["S", "9b", 0.1605, 0.8395, 0.4658], ["S", "9b", 0.1705, 0.8295, 0.9499]], "relaxed_in": "r²SCAN", "starting_structure": "a calculated one from the Materials Project"}, "ground_state": {"method": "r²SCAN", "program": "dft", "energy_above_hull_meV_per_atom": 29, "magnetic_order": "none"}, "notes_on_the_results": {"notes": ["In the vibration at 424 cm⁻¹, with the largest move of an atom taken as 0.1 Å, the first-order changes of length include +0.06 to +0.10 Å for Cu–S (2.28 to 2.32 Å long, and changing most at 2.28), −0.11 to +0.05 Å for Al–S (2.30 to 2.54 Å long, and changing most at 2.36) and −0.06 to +0.01 Å for In–S (2.53 to 2.61 Å long, and changing most at 2.53).", "For the three strongest lines, the sites with at least 15% of the kinetic energy are: S4 (62%) and Al2 (27%) in the A1 line at 424 cm⁻¹; Al2 (61%) and S1 (20%) in the A1 line at 427 cm⁻¹; S4 (49%) and S3 (25%) in the A1 line at 333 cm⁻¹. An element's sites are numbered in the structure's order.", "With a least direct gap of only 1.34 eV in r²SCAN, the Raman strengths are rough, and in our test a gap of 1.2 eV gave ZnO the wrong strongest line. They grow fast as a gap narrows, so any error in the gap shows in them, and a laser of 2.33 eV that is near the real gap, or above it, gives other strengths, by resonance.", "Polar modes are given at their transverse frequencies, with only the Raman area that is scattered within about 15 cm⁻¹ of those. Their longitudinal and oblique waves scatter at other frequencies, up to 459 cm⁻¹, and are left out of the lines, the total and the shares."]}, "run_times": {"this_property": ["r²SCAN DFPT Γ-point phonons, permittivity and Born charges with their ground state (14 atoms, 108 k-points, further k-points of its own for the field's response): 25 s on 16 vCPUs (AMD EPYC).", "r²SCAN DFPT Raman tensors and χ⁽²⁾ with their ground state (14 atoms, 4×4×4 k-mesh, 7×7×7 k-mesh for the density and further k-points of its own for the field's response): 3.0 min on 16 vCPUs (Intel Xeon).", "Together these used 55 vCPU-minutes."]}}